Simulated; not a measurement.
{"formula": "Ga2AsP", "space_group": "P-4m2", "property": "barrier to an ion's migration", "of": {"ion": "Ga", "charge": 3, "mechanism": "interstitial", "path": "the easiest"}, "method": {"name": "r²SCAN in a supercell, on paths from nudged elastic bands in the learned potential PET-MAD", "program": "The DFT code, with UPET 0.3.1 and ASE 3.30 for the paths", "known_error": "For insulators' own interstitials we have compared only four barriers with measurements, and plain r²SCAN was 0.2 to 0.4 eV too low for F in three fluorites, and 0.06 for Ag in AgBr."}, "notes": ["The remaining notes are on the crystal's structure and ground state.", "The gap in r²SCAN is typically 20 to 30% too narrow, by our tests."], "caution": "Some of these results are doubtful; see the notes after them.", "values": {"barrier_eV": null}, "structure": {"cell": {"a": 3.929, "c": 5.559}, "sites": [["Ga", "2g", 0, 0.5, 0.2585], ["As", "1a", 0, 0, 0], ["P", "1c", 0.5, 0.5, 0.5]], "relaxed_in": "r²SCAN", "starting_structure": "an ordered model of a disordered alloy, made by putting other elements into a structure from the Materials Project or the Crystallography Open Database and relaxing it with the learned potential PET-OMat"}, "ground_state": {"method": "r²SCAN", "program": "dft", "energy_above_hull_meV_per_atom": 8, "magnetic_order": "none"}, "notes_on_the_results": {"notes": ["No barrier is given, since with the charge of Ga as a simple ion, the supercell of one of the interstitial's forms has an empty level that is no higher than the top of the crystal's valence band, so the interstitial wouldn't keep that charge in r²SCAN.", "The search ran in the learned potential PET-MAD, in a supercell of 64 atoms that repeats every 11.1 Å, with the crystal's lattice held. The interstitial is made by adding Ga³⁺, against a uniform background charge. A real interstitial may take a lower charge than that.", "As the potential relaxes it in this supercell, without DFT, the interstitial can rest in several forms. Form A is at (0.50, 0.50, 0.00), with 2 P at 2.80 to 2.83 Å, 4 As at 2.84 Å and 4 Ga at 2.60 Å. Form B, which is 0.05 eV higher, is at (0.50, 0.00, 0.25), with 2 P at 2.45 Å and 2 As at 2.51 Å. Form C, which is 0.17 eV higher, is at (0.00, 0.00, 0.50), with 4 P at 2.81 to 2.84 Å, 2 As at 2.86 Å and 4 Ga at 2.55 Å. In r²SCAN, form B is the lowest, and form A is 0.55 eV higher.", "Energies are counted from the interstitial's lowest form, and the potential's values, in the same supercell, are in brackets. Those, and the lengths of the hops, come from structures that the potential relaxed and DFT didn't. The interstitial's hop calculated in r²SCAN is one from form B to form A, of 2.41 Å along ⟨201⟩, with its saddle at 0.65 eV (0.75).", "The potential's own energies, on structures that it relaxed and DFT didn't, give 0.75 eV in this supercell. Taken as they stand, DFT's give a path in the ab plane at 0.65 eV. That figure fails a check, so it may be far off, and doesn't count as a value.", "In the supercell the potential has 0.75 eV for the saddle that limits its own easiest path, and on the same structures, with no atom moved, a second potential, PET-OMat, has 1.06 eV."]}, "run_times": {"this_property": ["The learned potential PET-MAD, relaxations and nudged elastic bands for an interstitial's hops (65 atoms, at least 4 paths, minima and saddles relaxed again with 257 atoms): 71 s on 16 vCPUs (Intel Xeon).", "The learned potential PET-MAD, finite-difference Hessian to precondition DFT's steps, 3 runs (65 atoms): 45 to 48 s each on 4 vCPUs (Intel Xeon), summing to 2.3 min.", "r²SCAN single point, 12 runs (65 atoms, 1 k-point, charged cell): 21 to 34 s each on 4 vCPUs (AMD EPYC), summing to 5.3 min.", "Together these used 49 vCPU-minutes."]}}